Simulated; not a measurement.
{"formula": "Sr2CdZn4Sn3", "space_group": "P-4m2", "property": "relaxed structure and formation energy", "method": {"name": "r²SCAN", "program": "dft", "known_error": "On alloys and other crystals with few anions or none in our tests, it missed measured formation enthalpies by 0.05 eV per atom and volumes by 1.5% on average."}, "notes": ["A learned potential took the relaxation's first steps, and DFT finished it. No distortion of lower symmetry was looked for, except any that an order of spins or orbitals brings, so the crystal may be unstable against one.", "The values with spin–orbit coupling rest on a further run, with no atom moved. All the others leave it out.", "The hull is built from a list of measured and predicted phases of these elements, in the same method. Most of those were relaxed by a learned potential and then loosely by DFT, which in a few left the potential's cell as it was.", "The states at the Fermi level are averaged over about 0.1 eV.", "A label such as Zn1 counts that element's sites, in the structure's order.", "Our list of phases has no other structure of this formula, so none was compared.", "r²SCAN puts grey tin, the reference for Sn, about 0.1 eV per atom too far below white tin, the metal (against the real difference in Mehl et al., arXiv:2010.07168). So a metal's formation energy can be about 0.1 eV too high for each Sn atom, as our fit to measured intermetallics also finds, with a wide scatter. That changes its energy above the hull only where elemental Sn is a competing phase."], "structure": {"cell": {"a": 4.527, "c": 11.577}, "sites": [["Sr", "2g", 0, 0.5, 0.2555], ["Cd", "1a", 0, 0, 0], ["Zn", "1c", 0.5, 0.5, 0.5], ["Zn", "1d", 0, 0, 0.5], ["Zn", "2g", 0, 0.5, 0.8614], ["Sn", "1b", 0.5, 0.5, 0], ["Sn", "2g", 0, 0.5, 0.6335]], "relaxed_in": "r²SCAN", "before_relaxation": {"source": "a calculated one from the Alexandria database", "space_group": "P-4m2", "cell": {"a": 4.573, "c": 11.689}, "sites": [["Sr", "2g", 0, 0.5, 0.2558], ["Cd", "1a", 0, 0, 0], ["Zn", "1c", 0.5, 0.5, 0.5], ["Zn", "1d", 0, 0, 0.5], ["Zn", "2g", 0, 0.5, 0.8602], ["Sn", "1b", 0.5, 0.5, 0], ["Sn", "2g", 0, 0.5, 0.6332]]}}, "values": {"formation_energy_eV_per_atom": -0.395, "energy_above_hull_meV_per_atom": 13, "cohesive_energy_eV_per_atom": 2.43, "band_gap_eV": 0.0, "states_at_fermi_level_per_eV_per_atom": 0.28, "unenhanced_sommerfeld_coefficient_mJ_per_K2_per_mol_of_atoms": 0.67, "density_g_per_cm3": 6.34, "volume_Å3_per_atom": 23.72, "magnetic_order": "none", "formation_energy_with_spin_orbit_eV_per_atom": -0.396, "band_gap_with_spin_orbit_eV": 0.0, "states_at_fermi_level_with_spin_orbit_per_eV_per_atom": 0.28, "dimensions_of_bonding": 3, "is_polar": false, "nearest_neighbours_Å": {"Zn–Sn": 2.64, "Cd–Zn": 2.77, "Sr–Sn": 3.45}, "neighbours": {"Sr": "6 Sn (4 at 3.45 and 2 at 3.72 Å), 8 Zn (4 at 3.48 and 4 at 3.62 Å) and 2 Cd at 3.72 Å [1 more Sn at 4.38 Å]", "Cd": "4 Zn at 2.77 Å, 4 Sn at 3.20 Å and 4 Sr at 3.72 Å [distorted cuboctahedron]", "Zn1 and Zn2": "4 Sn at 2.74 Å, 4 Zn at 3.20 Å and 4 Sr at 3.62 Å", "Zn3": "3 Sn (1 at 2.64 and 2 at 2.77 Å), 2 Cd at 2.77 Å and 4 Sr at 3.48 Å", "Sn1": "4 Zn at 2.77 Å, 4 Cd at 3.20 Å and 4 Sr at 3.72 Å [distorted cuboctahedron]", "Sn2": "5 Zn (1 at 2.64 and 4 at 2.74 Å) and 4 Sr at 3.45 Å"}, "lowest_mixture_of_other_formulas": [{"formula": "SrZn2Sn2", "space_group": "P2_1/m", "share_of_atoms": 0.407, "formation_energy_eV_per_atom": -0.401, "structure_is_from": "the Materials Project"}, {"formula": "SrCdSn", "space_group": "P6_3mc", "share_of_atoms": 0.3, "formation_energy_eV_per_atom": -0.629, "structure_is_by_analogy": true}, {"formula": "Sr4Zn51", "space_group": "R-3", "share_of_atoms": 0.256, "formation_energy_eV_per_atom": -0.219, "structure_is_from": "the Materials Project"}, {"formula": "Sn", "share_of_atoms": 0.037}], "energy_above_that_mixture_meV_per_atom": 13}, "notes_on_the_results": {"notes": ["The formation energy is relative to fcc Sr (ferromagnetic in r²SCAN, unlike the real metal; the moments lower it by about 8 meV per atom), hcp Cd, hcp Zn and grey Sn.", "No lower state came from starting with parallel spins.", "Its electrons could fill whole bands, but these overlap the next by at least 1.65 eV."]}, "run_times": {"relaxation_and_ground_state": ["The learned potential PET-MAD, first guess at the structure, which DFT may not use (10 atoms): 13 s on 4 vCPUs (AMD EPYC).", "r²SCAN single point, 5 runs (10 atoms): from 12 s (128 k-points, light settings) to 43 s (128 k-points, spin-polarised, light settings) on 4 vCPUs (AMD EPYC), summing to 2.3 min.", "r²SCAN relaxation (10 atoms, 192 k-points, 5 steps): 21 s on 16 vCPUs (AMD EPYC).", "r²SCAN single point with band energies (10 atoms, 196 k-points, bands at 93 k-points): 13 s on 16 vCPUs (AMD EPYC).", "r²SCAN single point with density of states (10 atoms, 147 k-points, 1,176-point k-mesh for the density of states): 23 s on 16 vCPUs (Intel Xeon).", "r²SCAN+SOC single point with density of states (10 atoms, 147 k-points, 1,176-point k-mesh for the density of states): 96 s on 16 vCPUs (AMD EPYC).", "Together these used 51 vCPU-minutes."]}}